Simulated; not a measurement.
{"formula": "Ba(IO3)2", "space_group": "C2/c", "property": "Seebeck coefficient against doping and temperature", "of": {"carriers": "holes"}, "method": {"name": "Boltzmann equation at a constant relaxation time, on HSE06's bands with spin–orbit coupling", "program": "The DFT code and BoltzTraP2 26.3.1", "known_error": "In our only tests with gaps over 1 eV in r²SCAN, on three oxides and TiCoSb, whose gaps reach 2.2 eV, it fell short of all 14 measured coefficients, typically by a third. Our tests had bands that were fitted to HSE06's levels at fewer k-points."}, "notes": ["Each mass is that of one parabolic band with as many holes and the same conductivity or Seebeck coefficient.", "The values without an axis are for grains of all orientations side by side. In so low a symmetry the axes are the conductivity's principal ones, which are found anew at each doping and temperature.", "While one sign of carrier conducts, the coefficient depends on how the relaxation time changes with energy, and not on its length. The second set of values has scattering in proportion to the density of states, which in doped crystals missed measurements by more, nearly always falling short, and sometimes had the wrong sign.", "The highest power factor is sought among the dopings of 10¹⁷ to 10²¹ per cm³ that give the coefficient the carriers' own sign, and leave the Fermi level within 0.5 eV of the gap.", "Doping only moves the Fermi level in the static crystal's bands, which is crude at 10²¹ per cm³. Phonon drag and polarons are left out, and whether the crystal can be so doped or so heated isn't calculated.", "The remaining notes are on the crystal's structure and ground state.", "The gap in r²SCAN is typically 20 to 30% too narrow, by our tests."], "values": {"net_doping_per_cm3": [1e+18, 1e+19, 1e+20, 1e+21], "seebeck_coefficient_microvolt_per_K": {"300 K": [657, 459, 263, 94], "600 K": [738, 540, 343, 155], "900 K": [776, 578, 380, 184]}, "seebeck_coefficient_with_scattering_by_density_of_states_microvolt_per_K": {"300 K": [621, 423, 227, 52], "600 K": [692, 494, 296, 110], "900 K": [735, 537, 339, 146]}, "seebeck_coefficient_by_axis_microvolt_per_K": {"best conducting": {"300 K": [660, 462, 266, 103], "600 K": [746, 548, 351, 164], "900 K": [782, 584, 386, 189]}, "second": {"300 K": [648, 450, 252, 62], "600 K": [705, 506, 308, 112], "900 K": [744, 546, 347, 152]}, "third": {"300 K": [646, 448, 250, 55], "600 K": [699, 501, 302, 103], "900 K": [738, 540, 342, 146]}}, "conductivity_over_relaxation_time_1e18_per_ohm_m_s": {"300 K": [0.013, 0.13, 1.3, 11], "600 K": [0.011, 0.11, 1.1, 9.9], "900 K": [0.009, 0.09, 0.89, 8.1]}, "conductivity_over_relaxation_time_by_axis_1e18_per_ohm_m_s": {"best conducting": {"300 K": [0.03, 0.3, 3.0, 28], "600 K": [0.027, 0.27, 2.7, 25], "900 K": [0.023, 0.23, 2.3, 21]}, "second": {"300 K": [0.0055, 0.055, 0.54, 4.2], "600 K": [0.0039, 0.039, 0.38, 3.0], "900 K": [0.0027, 0.027, 0.27, 2.2]}, "third": {"300 K": [0.0032, 0.032, 0.32, 2.4], "600 K": [0.0022, 0.022, 0.22, 1.6], "900 K": [0.0015, 0.015, 0.15, 1.2]}}, "fermi_level_below_the_valence_band_top_eV": {"300 K": [-0.14, -0.08, -0.01, 0.09], "600 K": [-0.33, -0.21, -0.09, 0.06], "900 K": [-0.54, -0.37, -0.19, 0.01]}, "conductivity_mass_in_electron_masses": {"300 K": [2.2, 2.2, 2.2, 2.5], "600 K": [2.6, 2.6, 2.6, 2.9], "900 K": [3.1, 3.1, 3.2, 3.5]}, "seebeck_mass_in_electron_masses": {"300 K": [3.6, 3.5, 3.5, 3.4], "600 K": [3.3, 3.3, 3.3, 3.2], "900 K": [3.0, 3.0, 3.0, 2.8]}, "highest_power_factor_over_relaxation_time_1e10_W_per_m_K2_s": {"300 K": 12, "600 K": 24, "900 K": 28}, "doping_at_that_power_factor_per_cm3": {"300 K": 4e+20, "600 K": 8e+20, "900 K": 1e+21}, "seebeck_coefficient_at_that_power_factor_microvolt_per_K": {"300 K": 154, "600 K": 170, "900 K": 187}, "gap_of_these_bands_eV": 4.98}, "structure": {"cell": {"a": 12.508, "b": 8.077, "c": 8.496, "beta": 128.44}, "sites": [["Ba", "4e", 0, 0.1386, 0.25], ["I", "8f", 0.1822, 0.4703, 0.6934], ["O", "8f", 0.0834, 0.3416, 0.0783], ["O", "8f", 0.1465, 0.055, 0.6506], ["O", "8f", 0.1842, 0.3991, 0.4926]], "relaxed_in": "r²SCAN", "starting_structure": "a calculated one from the Materials Project"}, "ground_state": {"method": "r²SCAN", "program": "dft", "energy_above_hull_meV_per_atom": 0, "magnetic_order": "none"}, "notes_on_the_results": {"notes": ["HSE06's levels were calculated at every k-point. A rough fit to them, from r²SCAN's bands, served only to choose the first of those k-points.", "The bands have a gap of 4.98 eV, against a gap of 4.09 eV in r²SCAN with spin–orbit coupling.", "Within 0.3 eV of their top, the valence bands have maxima at Γ (one valley) and at the zone-boundary point k = (0.5, 0.5, 0) (2 valleys, 0.14 eV lower). Here k is in the reciprocal axes of the conventional cell. Valleys with a barrier of under 15 meV between them count as one. Where two bands cross, the interpolation can make the crossing look like a valley.", "The sums count the calculated bands' states within 1.2 eV of the band edges, with BoltzTraP2's limit on the Fermi function's argument (fd._FD_XMAX) set to 60. For the second set, our script finds the mean squared velocity at each energy in bins of 0.005 meV, on up to eight randomly shifted k-meshes.", "BoltzTraP2 interpolated the bands from 216 k-points that symmetry leaves distinct, and misses further points near the edges by about 1 meV. As a check, the sums were repeated with those further points in the interpolation, with other random shifts. That changes the given tables of Seebeck coefficients and conductivities by 1% or less, with a coefficient's size taken as at least 86 μV/K and at most 500."]}, "run_times": {"this_property": ["r²SCAN+SOC single point with band energies, 6 runs (18 atoms, 3×3×3 k-mesh): from 10 s (bands at 9 k-points) to 95 s (bands at 54 k-points) on 16 vCPUs, summing to 5.0 min.", "Gaussian-process model of a hybrid's correction to the bands, 4 runs: 2 to 3 s each on 4 vCPUs (AMD EPYC), summing to 10 s.", "HSE06+SOC single point with band energies, 4 runs (18 atoms, 16 k-points, light settings): from 45 s (bands at 9 k-points) to 2.1 min (bands at 12 k-points) on 32 vCPUs, summing to 5.2 min.", "HSE06+SOC single point with band energies, 4 runs (18 atoms, 16 k-points, bands at 62 k-points, light settings): 6.1 to 24 min each on 32 vCPUs (Intel Xeon), summing to 45 min.", "BoltzTraP2, band interpolation and Boltzmann transport, 2 runs (18 atoms, 18 bands): 28 s (216 irreducible k-points) and 34 s (248 irreducible k-points) on 4 vCPUs (AMD EPYC).", "BoltzTraP2, band interpolation and search for valleys (18 atoms, 18 bands, 216 irreducible k-points): 3 s on 4 vCPUs (AMD EPYC).", "Together these used 28 vCPU-hours."]}}